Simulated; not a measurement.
{"step": "SiHCl3* → SiCl3* + H*", "covered_by": "Si*, 16 in the cell, or 13.7 a nm²", "face": "CoSi(100)", "about": "Part of a network of reactions for the thermal atomic layer deposition of CoSi on itself. The slab was cut from the crystal at rev-vdW-DF2's lattice (a = 4.419 Å), and is 7.5 Å thick, with its lowest 50% of atoms held and Co and Si outermost. In rev-vdW-DF2 it had the lowest surface energy, by only 1 to 3%, of 29 endings of 6 low-index faces that aren't polar, each in its smallest cell, at chemical potentials midway between those of the film's equilibria with its two neighbouring solids. In rev-vdW-DF2's tests of this slab with Cl, CO and an adatom, a finer k-mesh than the energies' moved an energy of adsorption by up to 0.008 eV (0.5%), a wider cell (where the site was the same) by 0.005 eV (0.3%), and more held layers by 0.01 eV (0.7%), where the percentages are of those energies' mean size. The clean slab has no moment in rev-vdW-DF2, but r²SCAN+rVV10 has a magnetic state that is 20 meV an atom lower, which isn't used.", "method": "Plane-wave PAW DFT in our DFT code. rev-vdW-DF2 made the structures and vibrations, from starts that learned potentials proposed, and r²SCAN+rVV10, optB88-vdW and RPBE are single points on those structures. optB88-vdW is close kin to rev-vdW-DF2, so their agreement shows little. RPBE has no dispersion, so it binds large fragments too weakly, to the slab and to each other. A star marks what is adsorbed. Energies are electronic, with no zero-point energy unless they say so. PET-MAD ran with D3 dispersion. The slab is Co48Si48, with its lowest 48 atoms held, in a cell of 1.17 nm² by 27.5 Å, with a dipole correction. Its k-mesh is 2×2 shifted for structures and 3×3 for energies, which are extrapolated from a Gaussian smearing of 0.2 eV. Each energy had a search for lower electronic states. rev-vdW-DF2's also tested for a magnet, and the other methods have spin only where it found one. In a bond or a structure the slab's atoms are marked (s) and the layer's (l), and z is from the slab's highest atom under the layer alone. Atoms count as bonded within 1.22 times the sum of their covalent radii plus 0.1 Å, and hollows of different stacking aren't told apart. Wavenumbers are with the slab held still, so by the reduced mass the stretch of a bond to one of its atoms is too low, by up to about half where that atom is much the lighter. The layer is held still too, so the stretch of a heavy atom's bond to one of its light atoms can be several times too low. The layer serves as the surface. Its atoms stay near their places in the lowest arrangement found in which all touch the slab, and none of the slab's moves by over about 1.8 Å. Each energy is taken against that layer alone. Whatever the equation names is added to the whole layer. Whether such a layer would form, or last at a process's temperature, isn't tested here. Each reactant and product is at its lowest found, in a cell of its own with the whole layer. But SiHCl3* was sought by landing the free molecule, so a lower form may lie behind a barrier. A path may pass through such a form, and the values still count from the given one.", "the_layer_alone_in_rev-vdW-DF2": {"copies_by_their_bonds": {"Si to 1 Co and 1 Si": 6, "Si to 2 Co and 1 Si": 3, "Si to 1 Co": 2, "Si to 2 Co and 2 Si": 2, "Si to 1 Si": 2, "Si to 2 Co and 3 Si": 1}, "contacts_of_bonding_length_between_copies": {"Si–Si": 22}}, "search": "The learned potential PET-MAD began 18 scans and 40 guesses with the bonds half made, and refined the lowest. DFT tried 2 of its lowest paths, and a lower one may exist. Moves between sites are taken to be faster than the step.", "known_errors": ["Against 15 barriers of small molecules on Ru, Rh, Ir and NiAl, derived from measurements (three are those of functionals that match molecular beams, one of them RPBE), the mean absolute error was 0.41 eV (46% of the mean size) in rev-vdW-DF2, 0.50 (55%) in r²SCAN+rVV10, 0.35 (39%) in optB88-vdW and 0.16 (18%) in RPBE. On average rev-vdW-DF2 put the 7 from the gas 0.56 eV (77%) too low, the 5 splittings on the surface 0.29 eV (31%) too low and the 3 recombinations 0.28 eV (22%) too high. In rev-vdW-DF2, 29 differences between them of over 0.2 eV (0.87 on average) were 58% off, and 86% had the right sign. So rev-vdW-DF2 missed our pass mark (0.2 eV and 25%, with differences under 50% off and 85% right in sign). RPBE met it. Trends between faces are barely tested. No measured case had a halogen, a precursor or a large ligand, or was on Mo or a silicide.", "That check is of clean faces. Among spectators only two values were checked, water's binding among O on Ru and CO's barrier to burning among O on Rh (with 0.44 of a layer, against the measured 0.5), and the mean absolute error was 0.18 eV (20% of the mean size) in rev-vdW-DF2, 0.33 (37%) in r²SCAN+rVV10, 0.18 (21%) in optB88-vdW and 0.27 (30%) in RPBE. These are too few for a pass.", "A lower arrangement may exist. A fragment that is no step's reactant has seldom had such a start.", "Of 161 random states and tops on covered faces, a search twice as long from another seed found one lower by over 0.1 eV for 29 (18%), by 1.12 eV at most, and only a higher one for 25. It found one for 1 of the 2 that had none.", "In 14 random cases with no spin in the narrower cells, VASP's r²SCAN+rVV10 gave the saddles' heights over their two ends within 0.008 eV of this program's on average (1.0% of their mean size), and 0.04 eV at worst."], "outcome": "The top is a saddle that was converged on DFT's forces, with a negative curvature along its mode. DFT relaxations from its two sides gave the structures before and after it. Those could stop at 0.05 eV/Å, so either may be a shelf and no true minimum.", "top_above_the_reactants_eV": {"covered": {"rev-vdW-DF2": 0.67, "r²SCAN+rVV10": 0.77, "optB88-vdW": 0.77, "RPBE": 1.0, "range": "0.33 eV, 41% of their mean size (0.10 eV without RPBE)"}, "clean": {"r²SCAN+rVV10": -0.05, "optB88-vdW": 0.15, "RPBE": 0.04}}, "top_above_the_free_molecule_eV": {"covered": {"rev-vdW-DF2": 0.23, "r²SCAN+rVV10": 0.33, "optB88-vdW": 0.21, "RPBE": 1.26, "range": "1.05 eV, 207% of their mean size (0.12 eV without RPBE)", "signs": "agree"}, "clean": {"r²SCAN+rVV10": -1.32, "optB88-vdW": -1.04, "RPBE": 0.04}}, "rise_of_the_top_from_the_clean_face_eV": {"rev-vdW-DF2": 1.41, "r²SCAN+rVV10": 1.65, "optB88-vdW": 1.25, "RPBE": 1.21, "range": "0.44 eV, 32% of their mean size (0.40 eV without RPBE)", "signs": "agree"}, "rates": {"about": "By transition-state theory, at kT/h over the highest in free energy of the top and the two sides, with no tunnelling, diffusion or count of equivalent paths. Where two fragments meet, a constant is per site, and is to be multiplied by both coverages. The adsorbate's atoms vibrate harmonically on a rigid slab, with imaginary modes and those under 50 cm⁻¹ raised to that, which understates the entropy of what is loosely bound. They leave out the layer's own vibrations and the entropy of its arrangements. The products apart have no energy here, so no rise to them is counted.", "°C": [200, 300, 400], "forward": {"rev-vdW-DF2_zero_point_change_to_the_top_eV": -0.13, "rev-vdW-DF2_prefactor_over_the_top_at_300_°C_per_s": "2.0e+12", "log10_rate_constant_per_s": {"rev-vdW-DF2": [6.5, 7.5, 8.3], "r²SCAN+rVV10": [5.4, 6.7, 7.6], "optB88-vdW": [5.5, 6.7, 7.6], "RPBE": [2.9, 4.6, 5.8], "range": [3.6, 2.9, 2.5], "range_without_RPBE": [1.1, 0.8, 0.7]}}, "from_the_gas": {"about": "Of an ideal gas that is trapped at every collision, and then either leaves or takes this step, on 15 sites a nm².", "collisions_per_site_and_s_at_10_Pa": [6900.0, 6300.0, 5800.0], "log10_chance_per_collision": {"rev-vdW-DF2": [-5.3, -4.8, -4.5], "r²SCAN+rVV10": [-6.4, -5.7, -5.3], "optB88-vdW": [-5.1, -4.7, -4.3], "RPBE": [-16.2, -13.9, -12.2], "range": [11.1, 9.2, 7.9], "range_without_RPBE": [1.3, 1.0, 1.0]}}}, "in_rev-vdW-DF2": {"apart": {"SiHCl3*": "no bond to the slab", "H*": "H to 1 Si"}, "along_the_path": {"before": {"eV_against_the_top_on_the_structures_mesh": -0.68, "parting_Si2–H3_Å": 1.48, "bonded": "no bond to the slab"}, "top": {"eV_against_the_top_on_the_structures_mesh": 0.0, "parting_Si2–H3_Å": 1.78, "bonded": "Si to 1 Si; H to 1 Si"}, "after": {"eV_against_the_top_on_the_structures_mesh": -0.97, "parting_Si2–H3_Å": 4.07, "bonded": "Si to 1 Si; H to 1 Si"}}, "at_the_top": {"bonds_to_the_slab_Å": {"Si2–Si(l)": [2.56], "H3–Si(l)": [1.81]}, "own_bonds_Å": {"Cl1–Si2": 2.13, "Si2–H3": 1.78, "Si2–Cl4": 2.13, "Si2–Cl5": 2.09}, "bader_charge_e": -0.55, "bader_charges_e": {"Cl1": -0.73, "Si2": 2.0, "H3": -0.37, "Cl4": -0.72, "Cl5": -0.74}, "work_function_eV": {"the_layer_alone": 4.54, "with_it": 5.17}, "wavenumbers_cm-1": "356i 26 42 47 83 97 115 175 195 241 415 443 493 709 888", "structure_Å": "Cl1 0.00 0.00 4.32; Si2 0.54 1.96 3.68; H3 1.08 1.13 2.19; Cl4 -0.84 3.03 4.89; Cl5 2.39 2.32 4.58; Si(l) -0.03 3.63 1.82; Si(l) 1.63 -0.20 1.09"}}, "notes": ["SiHCl3* is bound differently on the clean face (Si to 1 Co; Cl to 1 Co (×2)), so the two faces' values are of unlike states.", "SiHCl3* is taken as it lands from the gas, with no full bond from its Si to the slab. A form with one may be much lower, and may be the one in which it lands on another face.", "On the clean face, the Si–H distance is already 1.96 Å in the minimum before the saddle, which is past what counts as a bond. ", "Where a top lies below the reactants or the products, the barrier is only the rise to the higher of those.", "In RPBE the reactant lies above the free molecule at this structure, so barriers and rates from that state mean little there."], "doubts": ["Some of these results are doubtful; see the notes after them."], "notes_on_the_results": {"doubts": ["SiHCl3* on the clean face has a pose 0.54 eV lower in rev-vdW-DF2 that counts as broken, though its Si–H distance is only 1.91 Å, so its energy depends on where a bond is taken to end.", "In rev-vdW-DF2 4 of 5 starts of SiHCl3* on the clean face didn't stay as they were. The lowest of those became SiCl3* + H*, 0.54 eV below the given state, which may be short-lived.", "On PET-MAD 16 of 112 starts of SiHCl3* on the clean face broke up, so it may split as it lands. Its state is only the lowest that stayed whole."]}, "run_times": ["a search for a fragment's layers with the learned potential PET-MAD (120 atoms): 4,148 s on 16 vCPUs (AMD EPYC).", "anneals by molecular dynamics, and relaxations with a learned potential, and not DFT (112 atoms): 157 s on one shared H100.", "relaxations with a learned potential, and not DFT (112 atoms): 2 s on one shared H100.", "rev-vdW-DF2 relaxation of a slab in our DFT code, 5 runs (112 atoms): 84 to 203 s each on 16 vCPUs (AMD EPYC, Intel Xeon).", "rev-vdW-DF2 single point on a slab in our DFT code, with a search for lower electronic states, 4 runs (112 to 117 atoms): 28 to 774 s each on 16 vCPUs (AMD EPYC, Intel Xeon).", "a search for a fragment's poses with the learned potential PET-MAD (117 atoms): 806 s on 16 vCPUs (Intel Xeon).", "a search for a step's saddles with the learned potential PET-MAD (117 atoms): 2,196 s on 16 vCPUs (AMD EPYC).", "rev-vdW-DF2 search for a saddle and its ends in our DFT code, with the learned potential PET-MAD choosing the steps (117 atoms): 1,040 s on 16 vCPUs (Intel Xeon).", "r²SCAN+rVV10 single point on a slab in our DFT code, with a search for lower electronic states, 2 runs (112 to 117 atoms): 202 to 271 s each on 16 vCPUs (AMD EPYC, Intel Xeon).", "optB88-vdW single point on a slab in our DFT code, with a search for lower electronic states, 2 runs (112 to 117 atoms): 52 to 83 s each on 16 vCPUs (AMD EPYC).", "RPBE single point on a slab in our DFT code, with a search for lower electronic states, 2 runs (112 to 117 atoms): 97 to 103 s each on 16 vCPUs (AMD EPYC, Intel Xeon).", "rev-vdW-DF2 force constants of an adsorbate by finite differences in our DFT code (117 atoms): 648 s on 16 vCPUs (Intel Xeon)."]}